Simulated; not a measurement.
{"step": "Al(CH3CH(CH2)CH3)3* → Al(CH3CH(CH2)CH3)2* + CH3CH(CH2)CH3*", "covered_by": "acac*, 2 in the cell, or 1.1 a nm²", "abbreviations": {"CH3CH(CH2)CH3": "isobutyl, C4H9", "acac": "acetylacetonate, C5H7O2"}, "face": "θ-CuAl₂(001)", "about": "Part of a network of reactions for the thermal atomic layer deposition of CuAl2 on itself. The slab was cut from the crystal at rev-vdW-DF2's lattice (a = 6.044, c = 4.870 Å), and is 7.1 Å thick, with its lowest 55% of atoms held and Al outermost. In rev-vdW-DF2 it had the lowest surface energy of 29 endings of 9 low-index faces that aren't polar, each in its smallest cell, at chemical potentials midway between those of the film's equilibria with its two neighbouring solids. In rev-vdW-DF2's tests of this slab with Cl, CO and an adatom, a finer k-mesh than the energies' moved an energy of adsorption by up to 0.07 eV (5.8%), a wider cell (where the site was the same) by 0.02 eV (1.8%), and more held layers by 0.10 eV (8.0%), where the percentages are of those energies' mean size. The film is taken to be this form of the crystal, though it may grow in another, or be amorphous.", "method": "Plane-wave PAW DFT in our DFT code. rev-vdW-DF2 made the structures and vibrations, from starts that learned potentials proposed, and r²SCAN+rVV10, optB88-vdW and RPBE are single points on those structures. optB88-vdW is close kin to rev-vdW-DF2, so their agreement shows little. RPBE has no dispersion, so it binds large fragments too weakly, to the slab and to each other. A star marks what is adsorbed. Energies are electronic, with no zero-point energy unless they say so. PET-MAD ran with D3 dispersion. The slab is Al80Cu30, with its lowest 60 atoms held, in a cell of 1.83 nm² by 27.5 Å, with a dipole correction. Its k-mesh is 2×2 shifted for structures and 3×3 for energies, which are extrapolated from a Gaussian smearing of 0.2 eV. Each energy had a search for lower electronic states. rev-vdW-DF2's also tested for a magnet, and the other methods have spin only where it found one. In a bond or a structure the slab's atoms are marked (s) and the layer's (l), and z is from the slab's highest atom under the layer alone. Atoms count as bonded within 1.22 times the sum of their covalent radii plus 0.1 Å, and hollows of different stacking aren't told apart. Wavenumbers are with the slab held still, so by the reduced mass the stretch of a bond to one of its atoms is too low, by up to about half where that atom is much the lighter. The layer is held still too, so the stretch of a heavy atom's bond to one of its light atoms can be several times too low. The layer's copies are spectators, and whatever the equation names is added to them. Every structure has that same count, which stay whole on the slab but are arranged anew, and its energy is taken against the layer alone, as its own search arranged it, which needn't be the lowest way. What is added can squeeze the spectators into the rest of a small cell, which can cost more than on a wide face at this coverage. Only a metal atom that is added, bare or in a complex, may bond to spectators, and not if one of its ligands is their like. Any other bond to one counts as another species, and so as another step. Whether such a layer would form, or last at a process's temperature, isn't tested here. Each reactant and product is at its lowest found, in a cell of its own with the whole layer. But Al(CH3CH(CH2)CH3)3* was sought by landing the free molecule, so a lower form may lie behind a barrier. A path may pass through such a form, and the values still count from the given one.", "the_layer_alone_in_rev-vdW-DF2": {"copies_by_their_bonds": {"C to 1 Al; O to 1 Al; O to 2 Al": 1, "C to 1 Al; O to 2 Al (×2)": 1}}, "search": "The learned potential PET-MAD began 18 scans and 40 guesses with the bonds half made, tried tops in 64 further arrangements of the spectators, and refined the lowest. DFT tried 4 of its lowest paths, and a lower one may exist. Moves between sites, of the spectators too, are taken to be faster than the step.", "known_errors": ["Against 15 barriers of small molecules on Ru, Rh, Ir and NiAl, derived from measurements (three are those of functionals that match molecular beams, one of them RPBE), the mean absolute error was 0.41 eV (46% of the mean size) in rev-vdW-DF2, 0.50 (55%) in r²SCAN+rVV10, 0.35 (39%) in optB88-vdW and 0.16 (18%) in RPBE. On average rev-vdW-DF2 put the 7 from the gas 0.56 eV (77%) too low, the 5 splittings on the surface 0.29 eV (31%) too low and the 3 recombinations 0.28 eV (22%) too high. In rev-vdW-DF2, 29 differences between them of over 0.2 eV (0.87 on average) were 58% off, and 86% had the right sign. So rev-vdW-DF2 missed our pass mark (0.2 eV and 25%, with differences under 50% off and 85% right in sign). RPBE met it. Trends between faces are barely tested. No measured case had a halogen, a precursor or a large ligand, or was on Mo or a silicide.", "In all 26 whole reactions that were checked against tabulated enthalpies (of metal halides, carbonyls and RuO₄), all four methods put the way from the gaseous precursor to the film too far uphill, by a mean 1.6 to 1.9 eV a molecule (47% to 57% of the mean size). Their spread doesn't show this error, and how it's shared among the steps is unknown.", "That check is of clean faces. Among spectators only two values were checked, water's binding among O on Ru and CO's barrier to burning among O on Rh (with 0.44 of a layer, against the measured 0.5), and the mean absolute error was 0.18 eV (20% of the mean size) in rev-vdW-DF2, 0.33 (37%) in r²SCAN+rVV10, 0.18 (21%) in optB88-vdW and 0.27 (30%) in RPBE. These are too few for a pass.", "A lower arrangement may exist. A fragment that is no step's reactant has seldom had such a start.", "Of 161 random states and tops on covered faces, a search twice as long from another seed found one lower by over 0.1 eV for 29 (18%), by 1.12 eV at most, and only a higher one for 25. It found one for 1 of the 2 that had none.", "In 14 random cases with no spin in the narrower cells, VASP's r²SCAN+rVV10 gave the saddles' heights over their two ends within 0.008 eV of this program's on average (1.0% of their mean size), and 0.04 eV at worst."], "outcome": "The top is a saddle that was converged on DFT's forces, with a negative curvature along its mode. DFT relaxations from its two sides gave the structures before and after it. Those could stop at 0.05 eV/Å, so either may be a shelf and no true minimum.", "top_above_the_reactants_eV": {"covered": {"r²SCAN+rVV10": 0.6, "optB88-vdW": 0.62, "RPBE": 0.35}}, "top_above_the_free_molecule_eV": {"covered": {"optB88-vdW": -1.3, "RPBE": 1.08, "signs": "differ, but only by RPBE's"}}, "entrance": "PET-MAD pressed the molecule through the layer onto the slab and lifted it off in several ways, and DFT relaxed only the highest point of the lowest one or two, with the height of its centre held and springs that keep its bonds from stretching far, which can raise it. A point whose layer then moved by over 0.8 Å is passed over, so the easiest way in may be lower. It lay 5.0 Å from the slab, and at -0.21 eV against the free molecule in rev-vdW-DF2. So no clear barrier over the gas was seen, but the potential may hide one further in. The layer moved by up to 0.3 Å in that relaxation, so a point further in may lie higher.", "rates": {"about": "By transition-state theory, at kT/h over the highest in free energy of the top and the two sides, with no tunnelling, diffusion or count of equivalent paths. Where two fragments meet, a constant is per site, and is to be multiplied by both coverages. The adsorbate's atoms vibrate harmonically on a rigid slab, with imaginary modes and those under 50 cm⁻¹ raised to that, which understates the entropy of what is loosely bound. They leave out the layer's own vibrations and the entropy of its arrangements. The products apart have no energy here, so no rise to them is counted.", "°C": [200, 300, 400], "forward": {"rev-vdW-DF2_zero_point_change_to_the_top_eV": 0.0, "rev-vdW-DF2_prefactor_over_the_top_at_300_°C_per_s": "1.6e+12", "log10_rate_constant_per_s": {"rev-vdW-DF2": [6.6, 7.6, 8.3], "r²SCAN+rVV10": [5.8, 6.9, 7.7], "optB88-vdW": [5.6, 6.7, 7.6], "RPBE": [8.4, 9.1, 9.6], "range": [2.8, 2.4, 2.0], "range_without_RPBE": [1.0, 0.9, 0.7]}}, "from_the_gas": {"about": "Of an ideal gas that is trapped at every collision, and then either leaves or takes this step, on 15 sites a nm². It assumes a free way to where the path begins, which may be a ready hole in the layer, so the real chance may be orders of magnitude lower.", "collisions_per_site_and_s_at_10_Pa": [5700.0, 5200.0, 4800.0], "log10_chance_per_collision_if_the_way_in_is_free": {"rev-vdW-DF2": [0.0, 0.0, -0.1], "r²SCAN+rVV10": [0.0, 0.0, -0.1], "optB88-vdW": [0.0, 0.0, 0.0], "RPBE": [-18.7, -16.6, -15.0], "range": [18.7, 16.6, 15.0], "range_without_RPBE": [0.0, 0.0, 0.1]}}}, "in_rev-vdW-DF2": {"apart": {"Al(CH3CH(CH2)CH3)3*": "Al to 2 Al; C to 1 Al"}, "along_the_path": {"before": {"eV_against_the_top_on_the_structures_mesh": -0.04, "parting_Al1–C15_Å": 2.22, "bonded": "Al to 3 Al; C to 1 Al"}, "top": {"eV_against_the_top_on_the_structures_mesh": 0.0, "parting_Al1–C15_Å": 2.66, "bonded": "Al to 2 Al; C to 1 Al"}, "after": {"eV_against_the_top_on_the_structures_mesh": -0.24, "parting_Al1–C15_Å": 3.9, "bonded": "Al to 3 Al; C to 1 Al"}}, "at_the_top": {"bonds_to_the_slab_Å": {"Al1–Al(s)": [2.68, 2.88], "C15–Al(s)": [2.09]}, "own_bonds_Å": {"Al1–C2": 2.01, "C2–C5": 1.54, "C5–C7": 1.53, "C5–C11": 1.53, "C15–C18": 1.55, "C18–C20": 1.53, "C18–C24": 1.53, "Al1–C28": 2.01, "C28–C31": 1.54, "C31–C33": 1.53, "C31–C37": 1.53}, "bader_charge_e": -0.65, "bader_charges_e": {"Al1": 1.61, "C2": -0.67, "C5": 0.08, "C7": 0.02, "C11": 0.02, "C15": -0.67, "C18": 0.08, "C20": 0.03, "C24": 0.02, "C28": -0.65, "C31": 0.08, "C33": 0.01, "C37": 0.02}, "work_function_eV": {"the_layer_alone": 3.69, "with_it": 3.64}, "wavenumbers_cm-1": "48i 46 53 59 60 63 71 80 83 92 99 114 118 140 146 170 181 216 231 238 255 269 276 277 308 321 341 352 375 387 393 414 415 513 561 567 601 636 680 797 797 809 892 892 896 927 928 931 936 939 941 984 1005 1006 1040 1049 1050 1140 1143 1147 1148 1153 1162 1180 1186 1211 1281 1289 1291 1300 1303 1304 1342 1343 1344 1349 1360 1364 1366 1379 1385 1422 1425 1430 1431 1434 1436 1445 1445 1446 1447 1449 1451 2750 2804 2851 2873 2873 2883 2893 2904 2908 2917 2920 2922 2925 2928 2945 2962 2971 2976 2978 2982 2983 2985 2989 2991 2992 2992 3006", "to_the_nearest_spectators_Å": ["H6–H(l) 2.27", "H25–H(l) 2.66"], "structure_Å": "Al1 0.00 0.00 1.82; C2 -1.78 -0.55 2.58; H3 -2.33 -1.06 1.77; H4 -1.53 -1.35 3.31; C5 -2.71 0.47 3.26; H6 -2.76 1.38 2.63; C7 -2.17 0.86 4.64; H8 -2.80 1.63 5.12; H9 -2.16 -0.02 5.30; H10 -1.14 1.25 4.59; C11 -4.14 -0.08 3.38; H12 -4.82 0.65 3.85; H13 -4.55 -0.33 2.38; H14 -4.14 -1.00 3.98; C15 0.06 2.65 2.02; H16 -0.94 3.08 1.79; H17 -0.22 1.81 2.71; C18 0.84 3.63 2.93; H19 1.34 4.38 2.28; C20 1.92 2.92 3.74; H21 2.49 3.63 4.35; H22 1.47 2.17 4.41; H23 2.63 2.39 3.08; C24 -0.11 4.41 3.85; H25 -0.86 4.97 3.27; H26 -0.65 3.72 4.52; H27 0.44 5.13 4.47; C28 1.63 -0.52 2.87; H29 1.39 -0.24 3.92; H30 2.49 0.11 2.58; C31 2.05 -2.00 2.84; H32 2.36 -2.23 1.79; C33 0.93 -2.96 3.20; H34 0.09 -2.90 2.49; H35 1.28 -4.01 3.20; H36 0.53 -2.74 4.21; C37 3.28 -2.23 3.73; H38 3.62 -3.28 3.67; H39 4.11 -1.58 3.44; H40 3.03 -2.02 4.78; Al(s) -1.49 0.64 -0.56; Al(s) 1.14 -0.26 -0.60; Al(s) 0.69 2.67 0.03; H(l) -3.99 2.99 3.65; H(l) -2.01 7.17 2.30"}}, "notes": ["On the clean face's lowest proposed path DFT found no saddle, as it only falls towards the products, so there is no top to compare.", "In RPBE the reactant lies above the free molecule at this structure, so barriers and rates from that state mean little there."], "doubts": ["Some of these results are doubtful; see the notes after them."], "notes_on_the_results": {"doubts": ["Al(CH3CH(CH2)CH3)3*, with the layer, moves an atom of the slab by about 0.87 Å, so it doesn't simply lie on the face as that was cut."]}, "run_times": ["a search for a fragment's layers with the learned potential PET-MAD (250 atoms): 6,349 s on 16 vCPUs (AMD EPYC).", "anneals by molecular dynamics, and relaxations with a learned potential, and not DFT (138 atoms): 85 s on one shared H100.", "relaxations with a learned potential, and not DFT (138 atoms): 3 s on one shared H100.", "rev-vdW-DF2 relaxation of a slab in our DFT code, 5 runs (138 atoms): 132 to 408 s each on 16 vCPUs (AMD EPYC, Intel Xeon).", "rev-vdW-DF2 single point on a slab in our DFT code, with a search for lower electronic states, 3 runs (138 to 178 atoms): 56 to 634 s each on 16 vCPUs (AMD EPYC, Intel Xeon).", "a search for a fragment's poses with the learned potential PET-MAD (150 atoms): 2,524 s on 16 vCPUs (AMD EPYC).", "a search for a step's saddles with the learned potential PET-MAD, 2 runs (150 to 178 atoms): 2,842 to 5,891 s each on 16 vCPUs (AMD EPYC, Intel Xeon).", "a search for a fragment's poses among spectators with the learned potential PET-MAD (178 atoms): 1,755 s on 16 vCPUs (Intel Xeon).", "rev-vdW-DF2 search for a saddle and its ends in our DFT code, with the learned potential PET-MAD choosing the steps (178 atoms): 4,052 s on 16 vCPUs (AMD EPYC).", "r²SCAN+rVV10 single point on a slab in our DFT code, with a search for lower electronic states, 2 runs (138 to 178 atoms): 199 to 343 s each on 16 vCPUs (AMD EPYC, Intel Xeon).", "optB88-vdW single point on a slab in our DFT code, with a search for lower electronic states, 2 runs (138 to 178 atoms): 88 to 323 s each on 16 vCPUs (AMD EPYC, Intel Xeon).", "RPBE single point on a slab in our DFT code, with a search for lower electronic states, 2 runs (138 to 178 atoms): 58 to 84 s each on 16 vCPUs (AMD EPYC).", "rev-vdW-DF2 force constants of an adsorbate by finite differences in our DFT code, 7 runs (178 atoms): 947 to 3,582 s each on 16 vCPUs (AMD EPYC, Intel Xeon)."]}